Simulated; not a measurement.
{"title": "A matched pair for the selective deposition of Ru: RuCp₂, with hexyne as the inhibitor, on Ru(0001) and on SiO₂", "precursor": "RuCp₂ [bis(cyclopentadienyl)ruthenium]", "inhibitor": "hexyne [3-hexyne]", "co-reactant": "H₂ [hydrogen]", "series": ["Selective deposition: each precursor, after hexyne [3-hexyne], on two surfaces. The first is bare Ru(0001), and the second is amorphous SiO₂ with 4.1 OH per nm²", "Selective deposition: RuCp₂ [bis(cyclopentadienyl)ruthenium], after each inhibitor, on two surfaces. The first is bare Ru(0001), and the second is amorphous SiO₂ with 4.1 OH per nm²"], "method": "Plane-wave PAW DFT, on periodic slabs. Learned potentials quenched any glass and proposed the poses and paths, and r²SCAN+rVV10 refined the lowest, so it gives the structures, bond lengths and charges. The other functionals' energies are single points on those structures, with hybrids only where the slab has a gap. A lower pose or path may exist, and only a few sorts of first reaction were searched. On a layer those were up to three sorts at what is left of the surface, and one attack on the inhibitor.", "known_errors": "Such calculations failed our test of whether they predict a measured selectivity. A kinetic rule, which we fixed beforehand, turned their energies into a call of growth on one surface, on the other, or with no selectivity. It was right for 22 of 50 published cases (44%), where always saying “no selectivity” is right for 25. Of the 25 selective cases it got 6 and had 3 backwards, and it called 9 of the other 25 selective. Where all the functionals agreed it was right for 19 of 38. On 24 further cases it got 11, as does that same guess. This tests the slabs, the energies and that rule together, and says nothing of any one energy's accuracy. The simpler comparisons of rates that are given here weren't tested themselves, and neither they nor the methods' agreement should be read as a forecast of whether or where a film grows. Each surface is one small, ideal patch, which is taken to stay as it is. A rate is that of the most reactive site that was found, however scarce, so a face with few such sites can seem as reactive as one with many. Steps, grain boundaries, dirt, later reactions, the precursor's decomposition in the gas and the growth of nuclei are left out, so a ratio of first steps' rates isn't a film's selectivity. This method's transition states missed our check against measurements: r²SCAN+rVV10 put 18 of 19, mostly of small molecules on silicon and metals, lower against the gas than experiments do, and was off by 0.38 eV on average (76% of their mean size, or 3.7 decades in a rate at 250 °C), and rev-vdW-DF2 by 0.30 eV (59%). A second check judged r²SCAN+rVV10's mean errors by pass marks that we fixed beforehand. Its measurements are mostly of small molecules, and its desorptions mostly of weakly bound ones, near 200 K. The 55 free-energy barriers to desorption from metals were 22% off, mostly too high, which passes, but is no better than guessing one value for all (rev-vdW-DF2 was 30% off, mostly too low, and misses). Without Au and Ag r²SCAN+rVV10's error is 32%, which would miss. The 31 on bare oxides and graphite were 18% off, which passes (rev-vdW-DF2 was 29% off, and misses). The 20 prefactors of desorption were 1.5 decades off, mostly too high, which only just passes, but is no better than guessing one value for all. The 16 free-energy barriers to a first reaction on metals were 26% off, mostly too low, which misses (rev-vdW-DF2 was 26% off, mostly too low, and misses). The 14 free-energy barriers to a layer's decomposition on metals were 51% off, mostly too high, which misses, and is no better than guessing one value for all (rev-vdW-DF2 was 50% off, and misses). The worst was four times too high, in a perfect layer that left its fragments no free site, and 3 more layers gave no value. The 10 chances that a precursor reacts at a collision were 4.2 decades off, too high in 8, which misses, and is no better than guessing one value for all (rev-vdW-DF2 was 4.0 decades off, too high in 8, and misses). About half of those references are our estimates from the dose that saturates a face, whereas the calculation is for its best site. The 12 chances that H₂ or CH₄ reacts at a collision with a metal were 1.6 decades off, too high in 12, which passes (rev-vdW-DF2 was 1.0 decades off, too high in 10, and passes). The 43 full layers' densities were 27% off, which misses. On metals the outcome was right for 42 of 43 molecules that react on heating, and 18 of 27 that leave whole, which misses. Another 5 of its slowest cases hadn't ended. No rate was checked for a precursor of Mo, Ru or Hf, on a native oxide, or for any precursor on a layer. The SiO₂ slab isn't in its lowest form. The values here count from the slab as it was prepared, unless they say otherwise.", "definitions": "Energies are electronic ones, in eV, with no zero-point term. A binding energy, a top and a reaction energy count from the surface and the molecule apart, and are negative where they lie lower. A reaction's top is its highest saddle, or what stands in for one, and its products may lie higher still. Its barrier is that top above the whole molecule's bound state, as it's given. No barrier was searched between that state and the gas or a path's start, so the desorption barrier is taken as the binding's size. A reaction's values are those of the site where its path was followed, and its product may lie lower at another. A table of the fastest reaction's rates takes each method's own fastest at each temperature. But on a layer each reaction's way in from the gas was followed too, and gives the top where it's the harder step. A layer's loss counts from the intact layer, with any co-reactant apart. It's that of one of the better-held molecules, so a weaker one may go sooner, and the last ones later. A method that has no value for it is given r²SCAN+rVV10's in the fates. Those and the uptakes are a freshly dosed layer's, before any co-reactant. A star marks what is bound to the surface, and ·H a molecule or ligand that has taken up a hydrogen.", "rates": {"about": "Rates are by transition-state theory, from each named method's energies on r²SCAN+rVV10's structures, with a value for each temperature. The spread is the range of the methods' logarithms. rev-vdW-DF2 and optB88-vdW are close kin, so their agreement shows little. Gases are ideal, with their translation, rigid rotation, symmetry number and spin. Calculated vibrations are r²SCAN+rVV10's harmonic ones, of the whole molecule and of the surface's light atoms that it engages. A small imaginary one counts as real, and any under 50 cm⁻¹ is raised to that. Estimated vibrations come from a rule of ours, which turns a gas's rigid motions into soft vibrations and is fitted to calculated ones, so their prefactors are only typical ones. On 919 calculated states, most of them outside that fit, it misses the free energy's thermal part by 12% on average (about 13-fold in a rate at 280 °C), and by far more with bulky ligands, so it's shifted to match a like calculated state where there is one. For a bulky precursor that is bonded or reacting on an insulator's layer, that shift instead comes from fits of ours to how tightly its structure is held, made on about 4,000 calculated states. With each face left out in turn, they miss those states' thermal part by 5% on average (about threefold in a rate at 250 °C). They're less sure in the most crowded states, and at a top that is no saddle. On a conductor's layer the same fits are used, and are less sure, since they were made on insulators. They're corrected there by half of their mean miss on the clean face, for that precursor or else for others. Every site is taken to cover 0.2 nm², to match the calculated one, to ignore its neighbours and to trap each molecule that strikes it while it's empty. Desorption follows from that by detailed balance. “At once” marks a constant over kT/h, about 10¹³ s⁻¹, where this theory fails and no spread is given. A reaction's rate is how fast an unreacted site is converted for good, if that were its only reaction. A product can fall back until its by-product leaves, or until a further step uses it up, which is assumed to take a second. Only the time that a site spends unreacted is counted, so a rate can exceed that step's. A layer's group that leaves as a molecule counts as lost only once it's in the gas. An H atom that splits off an arriving molecule on a metal is assumed not to return. The rate includes the wait for a molecule, so it can't exceed the collisions, and methods that all reach that limit may still differ on the barrier. Tunnelling, other conformers and a weakly bound molecule's free gliding are left out, so the spread isn't the whole error. These are single steps on an ideal face, and not rates of growth.", "celsius": [150, 250, 350], "pressures_Pa": {"precursor": 10, "inhibitor": 100, "co-reactant": 100}}, "surfaces": {"Ru(0001)": {"is": "bare Ru(0001)", "work_function_eV": {"r²SCAN+rVV10": 5.15}}, "SiO₂": {"is": "amorphous SiO₂ with 4.1 OH per nm²", "note": "This is one patch of 1.5 nm² of one glass, whose sites differ from each other and from other patches'. It has strained small rings, and hollows about 5 Å deep.", "slab's_band_edges_from_the_vacuum_eV": {"r²SCAN+rVV10": {"highest_filled": -8.15, "lowest_empty": -1.93}, "HSE06-D3(BJ)": {"highest_filled": -9.09, "lowest_empty": -1.75}}}}, "precursor_on_the_clean_surfaces": {"Ru(0001)": {"doubts": ["Some of these results are doubtful; see the notes after them."], "whole_molecule": {"shortest_distances_Å": {"its Ru to the face's Ru": 2.47, "its C to the face's Ru": 2.13}, "its_most_stretched_bond": "Ru–C, by 111%", "bader_charge_of_the_bound_molecule_e": -0.47, "binding_energy_eV": {"r²SCAN+rVV10": -2.71, "rev-vdW-DF2": -2.33, "optB88-vdW": -2.21, "spread": "0.50 eV (18%)"}, "vibrations": "calculated"}, "fastest_reaction_by_r²SCAN+rVV10_at_250_C": {"equation": "RuCp₂ → C₁₀H₉Ru* + H*, by C–H scission", "doubts": ["Some of these results are doubtful; see the notes after them."], "sort": "scission of one of its C–H bonds", "lengths_at_its_top_Å": {"C–H, parting": 1.55}, "bader_charge_of_the_gas's_atoms_at_its_end_e": -0.76, "vibrations": "calculated", "log10_prefactor_per_second_at_250_C": 12.5, "notes_on_the_results": {"doubts": ["By r²SCAN+rVV10 at 250 °C its H could return within a second, so its rate holds only if that H is carried off."]}}, "log10_rate_of_the_fastest_reaction_per_site_per_second": {"r²SCAN+rVV10": [4.2, 4.2, 4.1], "rev-vdW-DF2": [4.2, 4.2, 4.1], "optB88-vdW": [4.2, 4.2, 4.1], "spread": [0.0, 0.0, 0.0]}, "notes_on_the_results": {"doubts": ["The bound molecule comes within 2.9 Å of its periodic image, so its energy includes that contact.", "The bound molecule has a bond far longer than in the gas (Ru–C, by 111%), so it's only loosely called whole. Its binding, and the barriers that count from it, are those of a molecule that has already opened or partly come apart."]}}}, "inhibitor_on_the_clean_surfaces": {"Ru(0001)": {"whole_molecule": {"shortest_distances_Å": {"its C to the face's Ru": 2.1}, "its_most_stretched_bond": "C–C, by 18%", "bader_charge_of_the_bound_molecule_e": -0.62, "binding_energy_eV": {"r²SCAN+rVV10": -3.57, "rev-vdW-DF2": -3.21, "optB88-vdW": -3.04, "spread": "0.53 eV (15%)"}, "vibrations": "calculated", "desorption": {"log10_prefactor_per_second_at_250_C": 18.8, "log10_rate_constant_per_second": {"r²SCAN+rVV10": [-23.7, -15.5, -10.0], "rev-vdW-DF2": [-19.3, -12.0, -7.1], "optB88-vdW": [-17.3, -10.4, -5.7], "spread": [6.4, 5.1, 4.3]}}}, "fastest_reaction_by_r²SCAN+rVV10_at_250_C": {"equation": "hexyne → C₆H₉* + H*, by C–H scission", "doubts": ["Some of these results are doubtful; see the notes after them."], "sort": "scission of one of its C–H bonds", "lengths_at_its_top_Å": {"C–H, parting": 1.59}, "bader_charge_of_the_gas's_atoms_at_its_end_e": -0.98, "barrier_eV": {"r²SCAN+rVV10": 0.36, "rev-vdW-DF2": 0.35, "optB88-vdW": 0.42, "spread": "0.07 eV (19%)"}, "top_eV": {"r²SCAN+rVV10": -3.21, "rev-vdW-DF2": -2.86, "optB88-vdW": -2.62, "spread": "0.59 eV (18%)"}, "reaction_energy_eV": {"r²SCAN+rVV10": -3.83, "rev-vdW-DF2": -3.44, "optB88-vdW": -3.21, "spread": "0.62 eV (16%)"}, "vibrations": "calculated", "log10_prefactor_per_second_at_250_C": 13.2, "notes_on_the_results": {"doubts": ["By r²SCAN+rVV10 at 250 °C its H could return within a second, so its rate holds only if that H is carried off.", "Its reaction energy is that of a lower form of the product, to which no way was calculated."]}}, "log10_rate_of_the_fastest_reaction_per_site_per_second": {"r²SCAN+rVV10": [5.5, 5.4, 5.4], "rev-vdW-DF2": [5.5, 5.4, 5.4], "optB88-vdW": [5.5, 5.4, 5.4], "spread": [0.0, 0.0, 0.0]}}}, "inhibitor_layers": {"Ru(0001)": {"form": "a layer of C₆H₉ from hexyne, held by C–Ru bonds (hexyne → C₆H₉* + ½ H₂)", "molecules_in_the_cell": 5, "molecules_per_nm2": 3.2, "height_Å": 4.8, "bonds_to_the_face": {"C–Ru": {"for_each_molecule": 6.4, "mean_Å": 2.18}}, "share_of_the_face_hidden_from_above": 0.94, "widest_opening_from_above_Å": 0.9, "widest_opening_with_one_missing_Å": 1.8, "energy_of_adding_the_first_eV": {"r²SCAN+rVV10": -3.16, "rev-vdW-DF2": -2.88, "optB88-vdW": -2.71, "spread": "0.45 eV (14%)"}, "loss_by_H₂": {"equation": "C₆H₉* + H₂ → hexyne + H*", "doubts": ["Some of these results are doubtful; see the notes after them."], "note": "Its top isn't given, as no sound one was located.", "reaction_energy_with_the_by_product_in_the_gas_eV": {"r²SCAN+rVV10": 1.73, "rev-vdW-DF2": 1.53, "optB88-vdW": 1.47, "spread": "0.26 eV (15%)"}, "vibrations": "calculated", "log10_rate_per_molecule_per_second": {"r²SCAN+rVV10": [-13.5, -7.6, -4.6], "rev-vdW-DF2": [-9.5, -5.5, -3.0], "optB88-vdW": [-8.5, -4.9, -2.5], "spread": [5.0, 2.7, 2.1]}, "notes_on_the_results": {"doubts": ["One of its bonds parts where no saddle was located, so its saddle is that of another stage.", "The layer is crowded, in that its weakest molecule gains 1.7 eV less than a lone one in r²SCAN+rVV10. Any one molecule's loss can relieve that, so a fast loss may only thin the layer."]}}}, "SiO₂": {"form": "a layer of C₆H₁₁ from hexyne, held by C–O bonds, in place of some of the face's H (hexyne + H* → C₆H₁₁*)", "doubts": ["Some of these results are doubtful; see the notes after them."], "molecules_in_the_cell": 5, "molecules_per_nm2": 3.4, "height_Å": 4.4, "bonds_to_the_face": {"C–O": {"for_each_molecule": 1.0, "mean_Å": 1.39}}, "share_of_the_face_hidden_from_above": 0.94, "widest_opening_from_above_Å": 1.2, "widest_opening_with_one_missing_Å": 4.1, "face's_protons_left_in_the_cell": {"O–H": 1}, "energy_of_adding_the_first_eV": {"r²SCAN+rVV10": -1.68, "rev-vdW-DF2": -1.61, "optB88-vdW": -1.79, "HSE06-D3(BJ)": -1.78, "ωB97M-V": -1.64, "spread": "0.18 eV (11%)"}, "notes_on_the_results": {"doubts": ["By r²SCAN+rVV10 this form wouldn't be taken up in 100 s at 100 Pa and then stay for a second, between 100 and 300 °C, so the layer may not form.", "The layer with a hole lies 0.3 eV above the best packing of as many molecules, and one of its face's atoms is 1.6 Å from its place on the clean face. So the hole may be more reactive than a site that was never filled."]}}}, "precursor_on_a_full_layer": {"Ru(0001)": {"not_searched": ["No attack on the inhibitor was searched, since none of the usual sorts suits it and this precursor."], "whole_molecule": {"shortest_distances_Å": {"its H to an inhibitor's H": 2.18}, "height_of_its_Ru_above_the_undisturbed_layer's_highest_heavy_atom_Å": 2.6, "bader_charge_of_the_bound_molecule_e": 0.01, "binding_energy_eV": {"r²SCAN+rVV10": -0.68, "rev-vdW-DF2": -0.57, "optB88-vdW": -0.79, "spread": "0.22 eV (32%)"}, "vibrations": "estimated", "desorption": {"log10_prefactor_per_second_at_250_C": 16.3, "log10_rate_constant_per_second": {"r²SCAN+rVV10": [9.6, 10.9, 11.7], "rev-vdW-DF2": [10.8, 11.9, 12.6], "optB88-vdW": [8.3, 9.8, 10.8], "spread": [2.5, 2.1, 1.8]}}}, "fastest_reaction_by_r²SCAN+rVV10_at_250_C": {"equation": "RuCp₂ → C₁₀H₉Ru* + H*, by C–H scission", "doubts": ["Its way in between the inhibitors wasn't followed all the way from the gas, and may have a higher point.", "Some of these results are doubtful; see the notes after them."], "sort": "scission of one of its C–H bonds", "lengths_at_its_top_Å": {"C–H, parting": 1.43}, "barrier_eV": {"r²SCAN+rVV10": 2.85, "rev-vdW-DF2": 3.1, "optB88-vdW": 3.14, "spread": "0.29 eV (10%)"}, "top_eV": {"r²SCAN+rVV10": 2.18, "rev-vdW-DF2": 2.53, "optB88-vdW": 2.35, "spread": "0.35 eV (16%)"}, "reaction_energy_eV": {"r²SCAN+rVV10": 1.37, "rev-vdW-DF2": 1.79, "optB88-vdW": 1.6, "spread": "0.42 eV (31%)"}, "vibrations": "estimated", "log10_prefactor_per_second_at_250_C": 11.0, "notes_on_the_results": {"doubts": ["By r²SCAN+rVV10 at 250 °C its H could return within a second, so its rate holds only if that H is carried off.", "The search moved inhibitors by up to 1.9 Å across the face, and the energies include that. No barrier to those moves was calculated, so the layer may block more than this shows."]}}, "log10_rate_of_the_fastest_reaction_per_site_per_second": {"r²SCAN+rVV10": [-26.0, -21.3, -18.1], "rev-vdW-DF2": [-30.2, -24.8, -21.0], "optB88-vdW": [-28.0, -23.0, -19.5], "spread": [4.2, 3.5, 2.9]}}, "SiO₂": "It wasn't calculated, since this layer isn't shown to stay at any of these temperatures, by any of the methods."}, "precursor_on_a_layer_with_one_molecule_missing": {"Ru(0001)": {"not_searched": ["No attack on the inhibitor was searched, since none of the usual sorts suits it and this precursor."], "whole_molecule": {"shortest_distances_Å": {"its Ru to an inhibitor's H": 3.11}, "height_of_its_Ru_above_the_undisturbed_layer's_highest_heavy_atom_Å": 2.3, "bader_charge_of_the_bound_molecule_e": 0.0, "binding_energy_eV": {"r²SCAN+rVV10": -0.59, "rev-vdW-DF2": -0.46, "optB88-vdW": -0.66, "spread": "0.20 eV (34%)"}, "vibrations": "estimated", "desorption": {"log10_prefactor_per_second_at_250_C": 16.3, "log10_rate_constant_per_second": {"r²SCAN+rVV10": [10.6, 11.7, 12.4], "rev-vdW-DF2": [12.2, 13.0, "at once"], "optB88-vdW": [9.8, 11.0, 11.9], "spread": [2.4, 2.0, null]}}}, "fastest_reaction_by_r²SCAN+rVV10_at_250_C": {"equation": "RuCp₂ → C₁₀H₉Ru* + H*, by C–H scission", "doubts": ["Some of these results are doubtful; see the notes after them."], "sort": "scission of one of its C–H bonds", "lengths_at_its_top_Å": {"C–H, parting": 1.59}, "barrier_eV": {"r²SCAN+rVV10": 1.19, "rev-vdW-DF2": 1.38, "optB88-vdW": 1.5, "spread": "0.31 eV (26%)"}, "top_eV": {"r²SCAN+rVV10": 0.6, "rev-vdW-DF2": 0.92, "optB88-vdW": 0.84, "spread": "0.32 eV (53%)"}, "reaction_energy_eV": {"r²SCAN+rVV10": 0.11, "rev-vdW-DF2": 0.47, "optB88-vdW": 0.39, "spread": "0.36 eV (327%)"}, "vibrations": "estimated", "log10_prefactor_per_second_at_250_C": 11.4, "notes_on_the_results": {"doubts": ["By r²SCAN+rVV10 at 250 °C its H could return within a second, so its rate holds only if that H is carried off.", "Its saddle wasn't followed down to the reactants and the products."]}}, "log10_rate_of_the_fastest_reaction_per_site_per_second": {"r²SCAN+rVV10": [-6.8, -5.7, -4.9], "rev-vdW-DF2": [-10.6, -8.7, -7.5], "optB88-vdW": [-9.6, -8.0, -6.8], "spread": [3.8, 3.0, 2.6]}}, "SiO₂": "It wasn't calculated, since this layer isn't shown to stay at any of these temperatures, by any of the methods."}, "comparison": {"about": "These are calculated steps on ideal slabs, and no forecast of whether or where a film grows, even where the methods agree. A rule that we built on such steps called 22 of 50 published cases of selective deposition rightly (44%), where always saying “no selectivity” gets 25. What follows comes from the same states as the rates above. The precursor's uptake is how often an empty site gains it for at least a second. Where the bound molecule stays that long, every collision is assumed to count, less any that a calculated saddle before that state turns back. Otherwise it's the collisions times the chance of its likeliest reaction that leaves its central atom there. It has a range where a product can fall back or carry that atom off, or where the whole molecule, if it ignored its neighbours, would fill most sites but leaves within a second, as the further step that uses that state up takes a second or no time. Where r²SCAN+rVV10 has a by-product leave within that second, its calculated exit is the further step, and gives no range. By our own criterion the inhibitor stays where a lone molecule takes the layer's form within 100 s at 100 Pa, and then can't return to the gas within a second. A form that loses an H to a metal, or an acidic one to a bare metallic nitride's N or a metal's adsorbed O (whose hop to the metal is assumed), stays instead unless it's over 0.2 eV uphill in free energy, with that H adsorbed or gone as H₂ at 0.1 Pa, and always where we lack the H's energy. The layer is then taken to be complete, unless heat removes one of its molecules, or takes one over the top of a scission on a metal (other than a β hydrogen's), within a second, which may only thin it, and the precursor then has no rate. Nor has it where a form that wouldn't last crosses such a top, or loses one of two fragments other than H, sooner than it returns to the gas. Otherwise, where no form stays the surface is taken to be clean, though a few molecules may still break there, and where only another form does, whose layer wasn't calculated, the precursor has no rate. A layer is full by our own cut-off on what a further molecule gains, and a missing molecule's site is as it was before the inhibitor came. Further bonds, cross-links and reactions of a molecule's leftover ligands are left out, and only a few sorts of loss were searched. A form that has given off a by-product is assumed not to return, though on a hydroxylated oxide it might, by taking a neighbouring OH's proton.", "the_inhibitor's_fate": {"Ru(0001)": {"note": "These leave out its decomposition, which has no calculated rate.", "r²SCAN+rVV10": ["stays unless it decomposes", "stays unless it decomposes", "stays unless it decomposes"], "rev-vdW-DF2": ["stays unless it decomposes", "stays unless it decomposes", "stays unless it decomposes"], "optB88-vdW": ["stays unless it decomposes", "stays unless it decomposes", "stays unless it decomposes"]}, "SiO₂": {"r²SCAN+rVV10": ["reacts too slowly to stay", "reacts too slowly to stay", "reacts too slowly to stay"], "rev-vdW-DF2": ["reacts too slowly to stay", "reacts too slowly to stay", "reacts too slowly to stay"], "optB88-vdW": ["reacts too slowly to stay", "reacts too slowly to stay", "reacts too slowly to stay"], "HSE06-D3(BJ)": ["reacts too slowly to stay", "reacts too slowly to stay", "reacts too slowly to stay"], "ωB97M-V": ["reacts too slowly to stay", "reacts too slowly to stay", "reacts too slowly to stay"]}}, "log10_of_the_precursor's_uptake_on_Ru(0001)_over_that_on_SiO₂": {"without the inhibitor": {"r²SCAN+rVV10": ["12.3 to 17.2", 14.6, 12.2], "rev-vdW-DF2": ["13.1 to 17.4", 14.6, 12.2], "optB88-vdW": ["8.4 to 13.1", 11.6, 9.7], "spread": [4.7, 3.0, 2.5]}}, "at_250_C": {"the inhibitor": "By r²SCAN+rVV10, on Ru(0001) the inhibitor stays unless it decomposes, and on SiO₂ it reacts too slowly to stay. On Ru(0001) one more molecule would still lower the free energy, by about 0.1 eV, so a real layer may be denser, and may block better. On Ru(0001) no rate is given for the layer's loss by heat. The film's own surface is like Ru(0001), so in this model further doses of the inhibitor would fare on the film as they do there.", "without the inhibitor": "By r²SCAN+rVV10, on Ru(0001) the precursor binds by 2.7 eV and stays, and is assumed to be taken up at every collision, which is an upper limit, as any barrier on its way in is left out. On Ru(0001) its bound state already has a bond far longer than in the gas, and so is partly reacted. On SiO₂ the precursor is taken up by reacting (O–H* + RuCp₂ → O–Ru(C₅H₅)* + CpH), at under 10^-10 s⁻¹. Its calculated uptake is at least tenfold faster on Ru(0001) by all 3 methods."}}}